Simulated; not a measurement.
{"formula": "Mg4IrBi", "space_group": "C2/c", "property": "electric field gradients and quadrupole couplings", "method": {"name": "r²SCAN", "program": "dft", "known_error": "These runs use's own PAW data, which differ from the ground state's."}, "notes": ["Spin–orbit coupling is left out, which can move the gradients at and beside Ir and Bi. In our tests it moved some heavy elements' by next to nothing, and Bi's in Bi₂Se₃ by over half."], "caution": "Some of these results are doubtful; see the notes after them.", "structure": {"cell": {"a": 7.803, "b": 13.196, "c": 5.794, "beta": 99.6}, "sites": [["Mg", "8f", 0.1068, 0.1545, 0.0201], ["Mg", "8f", 0.2309, 0.444, 0.4413], ["Ir", "4e", 0, 0.0008, 0.25], ["Bi", "4e", 0, 0.6504, 0.25]], "relaxed_in": "r²SCAN", "starting_structure": "a calculated one from the Alexandria database"}, "values": {"sites": {"Mg1": {"Vzz_1e21_V_per_m2": -1.83, "asymmetry": 0.86, "isotope": "25Mg", "quadrupole_coupling_size_MHz": 8.8, "highest_NQR_line_MHz": 2.38}, "Mg2": {"Vzz_1e21_V_per_m2": -2.01, "asymmetry": 0.92, "isotope": "25Mg", "quadrupole_coupling_size_MHz": 9.69, "highest_NQR_line_MHz": 2.6}, "Ir": {"Vzz_1e21_V_per_m2": -43.4, "asymmetry": 0.08, "isotope": "191Ir", "quadrupole_coupling_size_MHz": 856, "highest_NQR_line_MHz": 428}, "Bi": {"Vzz_1e21_V_per_m2": 5.15, "asymmetry": 0.39, "Vzz_axis": "at 89° to its shortest bond (to Mg)", "isotope": "209Bi", "quadrupole_coupling_size_MHz": 52.6, "highest_NQR_line_MHz": 8.65}}}, "ground_state": {"method": "r²SCAN", "program": "dft", "energy_above_hull_meV_per_atom": 71, "magnetic_order": "none"}, "notes_on_the_results": {"notes": ["The gradients are for atoms at rest. Vzz is the tensor's principal value of largest size. A coupling is the size of eQVzz/h, for the isotope's tabulated quadrupole moment Q (Stone, IAEA, INDC(NDS)-0833, 2021, and for Bi arXiv:2503.19488). A site's number counts its element's sites in the structure's order.", "At Bi, a coarser mesh of k-points changes the gradient by 11%.", "By Löwdin's projections in the DFT code, Bi's p orbital along the axis of Vzz holds 1.58 electrons, and the two across it 1.60 each on average. These counts move charge from anions to cations, so they compare only between sites with like neighbours, and to about 0.03 electron. In our tests an imbalance of under 0.2 electron followed the gradient poorly.", "The gradient at Ir is less sure than the known error says.", "At Mg1, Mg2 and Ir, a coarser mesh of k-points may change the gradient by up to a quarter, or by 0.04 × 10²¹ V/m² where it is small.", "Where the asymmetry is near 1, Vzz's sign and axis say little."]}, "run_times": {"this_property": ["r²SCAN single point with electric field gradients (12 atoms, 640 k-points): 2.7 min on 4 vCPUs (Intel Xeon).", "r²SCAN single point with electric field gradients on a coarser k-mesh as a check (12 atoms, 336 k-points): 56 s on 4 vCPUs (Intel Xeon).", "r²SCAN single point (12 atoms, 336 k-points): 23 s on 16 vCPUs (AMD EPYC).", "Together these used 21 vCPU-minutes."]}}